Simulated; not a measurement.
{"formula": "C17H15ClO3S", "space_group": "P-1", "property": "effective masses", "method": {"name": "r²SCAN+rVV10 without spin–orbit coupling or phonons, as the bare bands' conductivity masses, averaged over each edge's carriers at 300 K", "program": "The DFT code and BoltzTraP2 26.3.1"}, "notes": ["A carrier's mass is the harmonic mean over directions.", "The distance to the next band is the least at one k-point, among the states within 0.1 eV of the edge.", "A density-of-states mass gives the effective density of states at 300 K, and can lie under the conductivity mass where a band isn't parabolic.", "Values are capped at 50 mₑ. A heavier mass is only rough, and the interpolation's noise can make it far too light.", "Coordinates of k are in the reciprocal axes of the conventional cell.", "The remaining notes are on the crystal's structure and ground state.", "In a crystal of molecules, the gap in r²SCAN+rVV10 was typically 35 to 45% narrower than by G₀W₀ in our tests."], "values": {"electron_mass_mₑ": 6.4, "electron_masses_by_direction_mₑ": {"at 5° from [10−1]": 3.0, "at 8° from b": 8.4, "at 22° from [1−11]": 42}, "electron_density_of_states_mass_mₑ": 7.9, "effective_density_of_conduction_states_at_300_K_per_cm3": 5.6e+20, "conduction_bottom_at": "near k = (0.24, 0.42, −0.14)", "distance_to_the_next_conduction_band_eV": 0.01, "hole_mass_mₑ": 17, "hole_masses_by_direction_mₑ": {"at 9° from [1−10]": 8.1, "at 19° from [110]": 18, "at 3° from the normal to the ab plane": "over 50"}, "hole_density_of_states_mass_mₑ": 10, "effective_density_of_valence_states_at_300_K_per_cm3": 8.5e+20, "valence_top_at": "near k = (0.17, 0.02, 0.4)", "distance_to_the_next_valence_band_eV": 0.07}, "structure": {"cell": {"a": 8.025, "b": 9.449, "c": 9.973, "alpha": 77.75, "beta": 77.6, "gamma": 78.43}, "sites": [["C", "2i", 0.0285, 0.2857, 0.397], ["C", "2i", 0.0798, 0.5702, 0.6328], ["C", "2i", 0.0983, 0.1752, 0.3223], ["C", "2i", 0.1745, 0.1136, 0.534], ["C", "2i", 0.1944, 0.0606, 0.4099], ["C", "2i", 0.2284, 0.108, 0.7748], ["C", "2i", 0.2478, 0.041, 0.6485], ["C", "2i", 0.2469, 0.3847, 0.9651], ["C", "2i", 0.2681, 0.2477, 0.0499], ["C", "2i", 0.2869, 0.5838, 0.2023], ["C", "2i", 0.2932, 0.9231, 0.3969], ["C", "2i", 0.3462, 0.9038, 0.6338], ["C", "2i", 0.3674, 0.8489, 0.5108], ["C", "2i", 0.391, 0.4398, 0.8835], ["C", "2i", 0.4247, 0.7772, 0.0258], ["C", "2i", 0.4324, 0.166, 0.0552], ["C", "2i", 0.4434, 0.6404, 0.1135], ["H", "2i", 0.0123, 0.4821, 0.6289], ["H", "2i", 0.1106, 0.1885, 0.7864], ["H", "2i", 0.1147, 0.5542, 0.7349], ["H", "2i", 0.1189, 0.4477, 0.9625], ["H", "2i", 0.1983, 0.5626, 0.5548], ["H", "2i", 0.1798, 0.6101, 0.145], ["H", "2i", 0.222, 0.0252, 0.8692], ["H", "2i", 0.2444, 0.6359, 0.2949], ["H", "2i", 0.3378, 0.1643, 0.7667], ["H", "2i", 0.3111, 0.877, 0.3033], ["H", "2i", 0.2962, 0.8395, 0.0228], ["H", "2i", 0.313, 0.4654, 0.2376], ["H", "2i", 0.3741, 0.5472, 0.818], ["H", "2i", 0.4072, 0.839, 0.719], ["H", "2i", 0.448, 0.0588, 0.1209], ["O", "2i", 0.0669, 0.7281, 0.8866], ["O", "2i", 0.073, 0.2496, 0.5257], ["O", "2i", 0.1103, 0.0211, 0.1384], ["S", "2i", 0.0857, 0.1738, 0.1505], ["Cl", "2i", 0.4967, 0.6781, 0.4997]], "relaxed_in": "r²SCAN+rVV10", "starting_structure": "a measured one from the Crystallography Open Database"}, "ground_state": {"method": "r²SCAN+rVV10", "program": "dft", "energy_above_hull_meV_per_atom": 207, "magnetic_order": "none"}, "notes_on_the_results": {"notes": ["Holes, whose edge lies at a point near k = (0.17, 0.02, 0.4): 8.08 mₑ at 9° from [1−10], 18.5 at 19° from [110] and 290 at 3° from the normal to the ab plane, with a harmonic mean of 16.5. Their density-of-states mass, with all bands and valleys, is 10.5 mₑ. At the edge's own wavevector, the next band lies 0.20 eV lower. Among the states within 0.1 eV of the edge, that vertical distance falls to about 0.07 eV.", "The remaining notes are on the crystal's structure and ground state.", "Its volume ends 5% smaller than in the measured structure from which it began. The calculation leaves out thermal and zero-point expansion."], "on_the_method": {"known_error": "We have no test on crystals of molecules or on bands as narrow as its electrons' and holes', whose masses depend strongly on the functional, and whose real carriers often hop as small polarons."}}, "run_times": {"this_property": ["r²SCAN+rVV10 single point with band energies, 6 runs (74 atoms, 18 k-points): from 14 s (bands at 2 k-points) to 1.9 min (bands at 320 k-points) on 16 vCPUs (Intel Xeon), summing to 5.2 min.", "BoltzTraP2, band interpolation and Boltzmann transport (74 atoms, 8 bands, 296 irreducible k-points): 4 s on 4 vCPUs (Intel Xeon).", "Together these used 84 vCPU-minutes."]}}